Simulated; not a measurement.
{"formula": "La2SiO5", "space_group": "C2/c", "property": "point defect", "of": {"defect": "Al on Si's site"}, "method": {"name": "r²SCAN supercell at one k-point, searched from several starting structures in PBEsol, corrected for its size, and set against HSE06's band edges", "program": "VASP 6.6.1, with our DFT code for the band edges and the permittivity, and pydefect 0.10.1 for the correction", "known_error": "Twenty-four acceptors' levels were 0.26 eV from measured ones on average, and mostly too deep, and localised holes were up to 0.8 eV too deep; formation energies were 0.5 eV off for Schottky and Frenkel pairs, nearly all in halides, and a like calculation of neutral oxygen vacancies was 0.8 eV off."}, "notes": ["Charges from +1 to −1 were calculated, in a supercell of 96 atoms whose images lie 11.1 Å apart. There, at one mean-value k-point, away from Γ, VASP relaxed ten defect structures with PBEsol, and then, with r²SCAN, the best at each charge that the defect held. A relaxation stops, often at its first step in the second functional, once it is predicted to gain under 4 meV more in the first or 8 meV in the second, and that gain is counted. One that runs out of steps may have up to 50 meV left. The size correction (after Kumagai and Oba) uses a static permittivity of 13 to 22 by axis.", "The remaining notes are on the crystal's structure and ground state.", "The gap in r²SCAN is typically 20 to 30% too narrow, by our tests."], "caution": "Some of these results are doubtful; see the notes after them.", "values": {"host_band_gap_eV": 6.28, "stable_charges": [1, 0, -1], "transition_levels": [{"charges": "+1/0", "above_valence_band_eV": null, "below_conduction_band_eV": null}, {"charges": "0/-1", "above_valence_band_eV": 1.3, "below_conduction_band_eV": 4.99, "kind": "hole localised at the defect"}], "formation_energy_with_fermi_level_at_valence_band_top_eV": {"+1": 2.07, "0": 2.08, "-1": 3.37}, "formation_energy_with_fermi_level_in_mid_gap_eV": 0.23, "growth_for_these_energies": {"favours_the_defect": "most", "chemical_potentials_from_elements_at_0_K_eV": {"Al": -7.38, "Si": -7.84}, "in_equilibrium_with": ["O₂ gas at 1000 K and 1 bar", "solid La₄SiO₈ (structure by analogy)", "solid La₅AlSi₂O₁₃ from the Materials Project"]}, "unpaired_electrons": {"+1": 0, "0": 1, "-1": 0}, "capture_of_a_carrier": {"charge_before": 0, "captures": "electron", "zero_phonon_line_eV": 4.99, "relaxation_energy_eV": 1.27, "mean_phonon_energy_meV": 53, "huang_rhys_factor": 23.9, "classical_barrier_to_nonradiative_capture_eV": 2.72, "emission_peak_if_radiative_eV": 3.72, "emission_width_at_300_K_eV": 0.7}}, "structure": {"cell": {"a": 14.846, "b": 7.052, "c": 11.072, "beta": 121.6}, "sites": [["La", "8f", 0.0369, 0.2495, 0.4628], ["La", "8f", 0.1461, 0.1235, 0.8313], ["Si", "8f", 0.1787, 0.4153, 0.3126], ["O", "8f", 0.0167, 0.0891, 0.8947], ["O", "8f", 0.0964, 0.5143, 0.1589], ["O", "8f", 0.118, 0.2203, 0.3124], ["O", "8f", 0.1913, 0.4448, 0.9386], ["O", "8f", 0.2067, 0.13, 0.6649]], "relaxed_in": "r²SCAN", "starting_structure": "a calculated one from the Alexandria database"}, "ground_state": {"method": "r²SCAN", "program": "our DFT code", "energy_above_hull_meV_per_atom": 23, "magnetic_order": "none"}, "notes_on_the_results": {"notes": ["Aligned by the mean electrostatic potential, HSE06's valence-band top lies 0.73 eV below r²SCAN's, and its conduction-band bottom 0.41 eV above r²SCAN's, whose gap is 5.15 eV with the supercell's settings. Unless it is said below, a deep level stays put while those edges move, so its depth changes by that edge's shift.", "The level (+1/0) isn't settled, since if the localised hole comes out too deep, it comes out too near the valence band. The crossing (+1/−1) doesn't depend on that, and lies 0.65 eV above the valence-band top. At the level (0/−1) the hole is localised on a single O (one with 1 Al and 2 La neighbours). Its energy is taken from the orbital that it empties, in the distorted cell with that orbital filled, since r²SCAN would spread it out, and moves with the valence-band top from r²SCAN to HSE06.", "At a charge of −1, it has 4 O at 1.74 to 1.77 Å, where Si had 4 O at 1.62 to 1.64 Å. At a charge of +1, it has 4 O at 1.68 to 1.79 Å, where Si had 4 O at 1.62 to 1.64 Å, and lies 0.3 Å off the site, and one O atom has moved 1.1 Å off its site, and two O have formed a bond of 1.54 Å. At a charge of 0 the defect has the localised hole. 77% of its orbital is on one O, with 7% on another O nearby. The first O's bond to Al, of 1.74 Å, lengthens by 0.05 Å, and its 2 bonds to La, of 2.33 to 2.36 Å, lengthen by between 0.17 and 0.23 Å.", "At a charge of 0 the defect can capture an electron from the conduction-band bottom, which frees 4.99 eV. The atoms then move, by 4.6 amu^½ Å in mass-weighted distance, and give 1.27 eV to phonons, so the emission peaks at 3.72 eV. Of that relaxation, 0.39 eV is the correction for the cell's size, mostly for the ions' polarisation beyond it. The motion and its forces are only those within the cell. By the forces that set off that motion, the phonons' mean energy is 53 meV, and so the Huang–Rhys factor is 24. That makes the band 0.61 eV wide at half its height in the cold, and 0.70 eV at 300 K. The two states' parabolas cross 2.7 eV up, which is the classical barrier to capture without light. Any error in HSE06's gap passes into these energies. Stiff modes rule the phonons' mean energy, so the Huang–Rhys factor is a lower bound. In our tests in GaN, this method's emission peaks were 0.15 to 0.9 eV too low.", "Much of the conduction-band bottom lies on La, whose 4f levels r²SCAN misplaces, so the defect's levels are less sure than usual. Not every starting structure settled in the search for a distortion that traps a hole at a charge of −1, so a lower state at a charge of 0 may have been missed.", "By this method a hole also traps itself in the perfect crystal, by 0.94 eV, so no more than the rest of its depth binds it to the defect.", "These numbers aren't settled, and are only for information. Counted from the valence-band top, the runs put the level (+1/0) at 0.00 eV.", "O₂ is taken as no richer than at 1000 K and 1 bar, and all else is at 0 K. With the Fermi level less than 2.91 eV below the conduction-band bottom its energy is below zero, so it would form until it had pushed the Fermi level back.", "The charge 0 may not be stable, since its hole moves with a band edge that may lie far beyond HSE06's. This Al has no valence electron left to give once the defect's charge is −1, so at +1 the further holes are on the host's atoms. Only the nearest neighbours are listed, so longer bonds may be left out. HSE06 often makes so wide a gap too narrow, by a few tenths of an eV or, in the widest, by over 2 eV, so levels may lie further from one edge or both than is given, and one just inside the true gap may be missed. The edges' error also passes into the formation energies of charged states, and of those with a shallow or localised carrier.", "The remaining notes are on the crystal's structure and ground state.", "The crystal lies 23 meV per atom above another structure of this formula, one from the Materials Project in space group P2_1/c."]}, "run_times": {"this_property": ["Our DFT code, r²SCAN single point (32 atoms, 24 k-points): 18 s on 4 vCPUs (AMD EPYC).", "Our DFT code, HSE06 single point with band energies (32 atoms, 12 k-points, bands at 1 k-point): 3.1 min on 16 vCPUs (AMD EPYC).", "Our DFT code, r²SCAN single point with band energies (32 atoms, 45 k-points, bands at 4 k-points): 12 s on 16 vCPUs (AMD EPYC).", "Our DFT code, r²SCAN DFPT Γ-point phonons, permittivity and Born charges with their ground state (32 atoms, 24 k-points, further k-points of its own for the field's response): 1.7 min on 16 vCPUs (AMD EPYC).", "pydefect, finite-size charge corrections, 19 runs: 2 to 6 s each on 4 vCPUs, summing to 51 s.", "Its runs, timed or not, include those on the perfect crystal, and any on an element, but not those behind its hull of competing phases."]}}